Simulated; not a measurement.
{"formula": "RbAuUSe3", "space_group": "Cmcm", "property": "a calculation that gave no result", "of": {"calculation": "the dielectric response"}, "method": {"name": "the dielectric response, for the crystal as relaxed in r²SCAN+rVV10", "program": "dft"}, "notes": ["Perturbation theory here doesn't take r²SCAN+rVV10 with spin. So this calculation moves atoms for the vibrations and the Born charges, and takes the electronic permittivity from HSE06, or failing that from PBEsol. It also repeats the whole in PBEsol, for comparison.", "The remaining notes are on the crystal's structure and ground state.", "A partly filled 5f shell has several states in r²SCAN, and a calculation can end in one that is up to 0.1 eV per atom above the lowest, with another gap and another ranking of the magnetic orders.", "The ground state's moments on uranium are the spins alone, without the orbital moments that spin–orbit coupling brings. The real moments on uranium, and their order, may be quite different, or they may vanish.", "r²SCAN puts the filled 5f levels of uranium too high and the empty ones too low, so the real gap may be much wider than r²SCAN's.", "The ground state leaves out spin–orbit coupling, which may narrow its gap.", "r²SCAN+rVV10 can choose the wrong magnetic order, or give one to a crystal that really has none."], "caution": "The crystal's structure or ground state is in some doubt; see the notes after the results.", "structure": {"cell": {"a": 4.171, "b": 15.013, "c": 10.738}, "sites": [["Rb", "4c", 0, 0.2517, 0.25], ["Au", "4c", 0, 0.5442, 0.25], ["U", "4a", 0, 0, 0], ["Se", "4c", 0, 0.9336, 0.25], ["Se", "8f", 0, 0.3707, 0.5438]], "relaxed_in": "r²SCAN+rVV10", "starting_structure": "a calculated one from the Materials Project"}, "ground_state": {"method": "r²SCAN+rVV10", "program": "dft", "energy_above_hull_meV_per_atom": 0, "magnetic_order": "ferromagnetic", "kind_of_order_is_decided_in_this_method": false}, "notes_on_the_results": {"notes": ["The electrons did not reach self-consistency.", "The remaining notes are on the crystal's structure and ground state.", "The magnetic order is undecided, since the lowest states are too close to rank with confidence.", "The magnetic order is in doubt, since the runs that ranked the orders may have filled the orbitals differently."]}, "run_times": {"this_calculation": ["r²SCAN+rVV10 finite-difference Γ-point phonons with their ground state, with its SCF unconverged (12 atoms, 120 k-points, spin-polarised): 3.2 min on 16 vCPUs (AMD EPYC).", "r²SCAN+rVV10 single point with Berry-phase polarisation, with its SCF unconverged, 3 runs (12 atoms, 324 k-points, spin-polarised): 4.7 to 32 min each on 16 vCPUs (AMD EPYC), summing to 54 min.", "r²SCAN+rVV10 single point with Berry-phase polarisation (12 atoms, 324 k-points, spin-polarised): 8.3 min on 16 vCPUs (AMD EPYC).", "Together these used 18 vCPU-hours."]}}